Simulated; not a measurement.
{"formula": "ZrO2", "space_group": "Pca2_1", "property": "a dopant's or impurity's charge states, levels and formation energy", "of": {"defect": "Ti on Zr's site"}, "series": ["Guests on Zr's site in ZrO2 (Pca2_1)", "Ti on Zr's site in different crystals"], "results": {"r²SCAN": {"method": {"name": "r²SCAN supercell at one k-point, searched from several starting structures in PBEsol, corrected for its size, and set against HSE06's band edges, with the energies of the states that are stable or nearly so from a larger supercell of 192 atoms", "program": "VASP 6.6.1 for the supercells and the alignment of the band edges, and our DFT code for the host's permittivities, gap in HSE06 and competing phases, with our own scripts for the search, the relaxations and the size correction", "known_error": "As it's run here, against 45 measured levels of 3d metals on a site (19 in Si or Ge), this method was 0.21 eV off on average, or 17% of the gap (101% at worst), and mostly too high, where guessing mid-gap is 24% off. Any that it didn't find in the gap (8) count as at its edge. That missed our pass mark, since it often mistook the change from one guest to another. As it's run here, 30 levels of 3d metals were 0.19 eV from measured ones on average, or 22% of their mean depth, and mostly too high. Any that it didn't find in the gap (1) count as at its edge. The tests of the method as it's run here weren't blind: the calculation, and our rules for which values count, were refined after results on those cases had been seen, though nothing was fitted to them. With earlier builds and no larger supercell, a blind test passed our mark on 28 levels of Ti to Cu, nearly all in tetrahedral semiconductors, whose depths were 0.18 eV from measured ones on average (21% of the mean depth), though both in gaps of over 3.5 eV were 0.8 eV too high. Formation energies were checked only for 8 interstitial 3d metals in Si, and were 0.43 eV (16%) from measured ones on average, and mostly too low.", "formation_energies": "They are VASP's, all lowered by 0.11 eV, which is our DFT code's difference from it on single points at a charge of 0, each with its own elements. That is because VASP's PAW files here are lighter."}, "values": {"host_band_gap_in_HSE06_eV": 5.5, "stable_charges": [2, 0, -1, -2], "further_charges_may_be_stable": true, "transition_levels": [{"charges": "+2/0", "above_valence_band_eV": 0.88, "below_conduction_band_eV": 4.62}, {"charges": "0/-1", "above_valence_band_eV": 4.02, "below_conduction_band_eV": 1.48}, {"charges": "-1/-2", "above_valence_band_eV": 4.84, "below_conduction_band_eV": 0.66}], "formation_energy_with_fermi_level_at_valence_band_top_eV": {"+2": -1.13, "0": 0.64, "-1": 4.66, "-2": 9.5}, "formation_energy_with_fermi_level_in_mid_gap_eV": 0.64, "growth_for_these_energies": {"favours_the_defect": "most", "chemical_potentials_from_elements_at_0_K_eV": {"Ti": -7.87, "Zr": -8.99}, "in_equilibrium_with": ["solid ZrTiO₄ (structure from our own calculations)"]}, "unpaired_electrons": {"+2": 0, "0": 0, "-1": 1, "-2": 2}, "capture_of_a_carrier": {"charge_before": -1, "captures": "hole", "zero_phonon_line_eV": 4.02, "relaxation_energy_eV": 0.9, "mean_phonon_energy_meV": 72, "huang_rhys_factor": 12.5, "classical_barrier_to_nonradiative_capture_eV": 2.69, "emission_peak_if_radiative_eV": 3.12, "emission_width_at_300_K_eV": 0.64}}, "bader_charges": {"method": "Bader's partition of r²SCAN's density in our DFT code, on VASP's structures and spins, in units of e. They are usually much smaller than formal charges.", "by_the_cell's_charge": {"+2": {"guest": 2.33, "atom_that_it_replaces": 2.69, "nearest_neighbours": [{"element": "O", "count": 7, "mean_charge": -1.13, "in_the_perfect_crystal": -1.35}]}, "0": {"guest": 2.35, "atom_that_it_replaces": 2.69, "nearest_neighbours": [{"element": "O", "count": 6, "mean_charge": -1.3, "in_the_perfect_crystal": -1.35}]}, "−1": {"guest": 2.06, "atom_that_it_replaces": 2.69, "nearest_neighbours": [{"element": "O", "count": 7, "mean_charge": -1.34, "in_the_perfect_crystal": -1.35}]}, "−2": {"guest": 1.75, "atom_that_it_replaces": 2.69, "nearest_neighbours": [{"element": "O", "count": 7, "mean_charge": -1.35, "in_the_perfect_crystal": -1.35}]}}}, "second_code": {"method": "Our DFT code repeated the stable states in r²SCAN as single points on VASP's structures and spins, with its own PAW files and its own energies of the elements. It then searched each for a lower electronic state, with the spin free and the atoms held. The structures, the band edges, any change in a larger supercell and any hydrogen-like estimate are taken from the first calculation, so those aren't checked.", "levels_above_valence_band": {"(+2/0)": {"VASP_eV": 0.88, "dft_eV": 0.92, "difference_as_percent_of_the_gap": 0.6}, "(0/−1)": {"VASP_eV": 4.02, "dft_eV": 4.01, "difference_as_percent_of_the_gap": -0.1}, "(−1/−2)": {"VASP_eV": 4.84, "dft_eV": 4.87, "difference_as_percent_of_the_gap": 0.5}}, "formation_energy_from_the_elements_in_mid_gap": {"VASP_eV": 1.88, "dft_eV": 1.76, "difference_as_percent": -6.0}, "search_by_charge": {"+2": "It found no state more than 0.05 eV lower.", "0": "It found no state more than 0.05 eV lower.", "−1": "It found no state more than 0.05 eV lower.", "−2": "It found no state more than 0.05 eV lower."}}, "g0w0": {"method": "Our DFT code ran G₀W₀ from r²SCAN, without spin–orbit coupling, on the host's own cell, with a k-mesh of 3×3×3, and on the defect's closed shells, with the supercell's 96 sites and one k-point. A closed shell's quasiparticle gives the level with the atoms held, and our own code corrects that for the cell's size, taking its charge as a point. VASP's energy of the relaxation that follows is added where an electron leaves, and subtracted where one arrives. A level that takes several electrons at once is the mean of its steps. These levels weren't converged in the cell's size or checked against measurements, and a d or f level can depend strongly on the functional from which G₀W₀ starts.", "host's_gap_eV": 5.74, "levels": {"(0/−1)": {"r²SCAN's_level_as_percent_of_HSE06's_gap": 73, "G₀W₀'s_level_above_its_valence_band_eV": 3.94, "as_percent_of_its_gap": 69, "steps": [{"from_charge": 0, "to_charge": -1, "G₀W₀'s_level_with_the_atoms_held_eV": 4.74, "r²SCAN's_relaxation_energy_eV": 0.82, "change_in_a_larger_supercell_eV": 0.02}]}}}}, "HSE06": {"method": {"name": "HSE06 supercell at one k-point, with the atoms relaxed from where r²SCAN left them after a search in PBEsol, and corrected for its size, with r²SCAN's changes of energy in a larger supercell of 192 atoms", "program": "Our DFT code, after the semilocal runs in VASP 6.6.1, with our own scripts for the search, the relaxations and the size correction", "known_error": "As it's run here, against 45 measured levels of 3d metals on a site (19 in Si or Ge), this method was 0.18 eV off on average, or 16% of the gap (101% at worst), where guessing mid-gap is 24% off. Any that it didn't find in the gap (7) count as at its edge. That missed our pass mark, since it often mistook the change from one guest to another. As it's run here, 30 levels of 3d metals were 0.18 eV from measured ones on average, or 21% of their mean depth. Any that it didn't find in the gap (5) count as at its edge. The tests of the method as it's run here weren't blind: the calculation, and our rules for which values count, were refined after results on those cases had been seen, though nothing was fitted to them."}, "values": {"host_band_gap_eV": 5.53, "stable_charges": null, "transition_levels": [{"charges": "+2/0", "above_valence_band_eV": null, "below_conduction_band_eV": null}, {"charges": "0/-1", "above_valence_band_eV": null, "below_conduction_band_eV": null}, {"charges": "-1/-2", "above_valence_band_eV": null, "below_conduction_band_eV": null}, {"charges": "-2/-4", "above_valence_band_eV": null, "below_conduction_band_eV": null}]}}, "DD-RSH-CAM": {"method": {"name": "DD-RSH-CAM supercell at one k-point, with the atoms relaxed from where r²SCAN left them after a search in PBEsol, and corrected for its size, with r²SCAN's changes of energy in a larger supercell of 192 atoms", "program": "Our DFT code, after the semilocal runs in VASP 6.6.1, with our own scripts for the search, the relaxations and the size correction", "known_error": "As it's run here, against 42 measured levels of 3d metals on a site (19 in Si or Ge), this method was 0.23 eV off on average, or 19% of the gap (89% at worst), where guessing mid-gap is 24% off. Any that it didn't find in the gap (7) count as at its edge. That missed our pass mark, since it often mistook the change from one guest to another. It gave no value for 3 more. As it's run here, 27 levels of 3d metals were 0.44 eV from measured ones on average, or 51% of their mean depth. We count that as a miss. Any that it didn't find in the gap (7) count as at its edge. It gave no value for 3 more, which may be the harder ones. The tests of the method as it's run here weren't blind: the calculation, and our rules for which values count, were refined after results on those cases had been seen, though nothing was fitted to them."}, "values": {"host_band_gap_eV": 6.48, "stable_charges": null, "transition_levels": [{"charges": "+2/0", "above_valence_band_eV": null, "below_conduction_band_eV": null}, {"charges": "0/-1", "above_valence_band_eV": null, "below_conduction_band_eV": null}, {"charges": "-1/-2", "above_valence_band_eV": null, "below_conduction_band_eV": null}, {"charges": "-2/-4", "above_valence_band_eV": null, "below_conduction_band_eV": null}]}}}, "formation_energy_from_the_elements_in_mid_gap": {"about": "The guest comes from its element at 0 K, and any atom that it replaces returns to its own, so no compound limits their chemical potentials. The Fermi level is in the middle of HSE06's gap, and each method has its own lowest charge there. The elements have r²SCAN's structures and magnetic orders in each method, but for weak moments and moves worth under 0.05 eV, and any change that r²SCAN found in a larger supercell is added in each. Unless it's noted otherwise, the r²SCAN and rev-vdW-DF2 values are VASP's, shifted by our DFT code's difference from it on single points in r²SCAN. The HSE06 value comes from the same code and supercells as its levels, with no dispersion forces. The rev-vdW-DF2 value comes from single points in VASP on r²SCAN's structures and spins, at each charge within 0.5 eV of the lowest in r²SCAN. HSE06's and rev-vdW-DF2's formation energies haven't been checked against measurements.", "r²SCAN": {"program": "VASP, shifted towards our DFT code", "charge": 0, "energy_eV": 1.76}, "HSE06": {"no_value": "It isn't settled in this method."}, "rev-vdW-DF2": {"program": "VASP, shifted towards our DFT code", "charge": 0, "energy_eV": 1.64}, "agreement": {"on_the_sign": "they agree", "spread_eV": 0.12, "spread_as_percent_of_the_mean_size": 7}}, "explaining_quantities": {"about": "These are for the first supercell, and the charges that came out stable, except those whose energy is only an estimate. Each functional relaxes from the last one's structure, and stops once it's predicted to gain under 8 meV more (16 in r²SCAN, after its first step), so distances may be a few hundredths of an Å off its own minimum, or still the last one's. One k-point can split bonds that should be equal, by as much as 6% for a soft centre in a narrow gap, and so a splitting of that size doesn't show a real distortion. A guest's move off its site may be false too. Orbitals are Kohn–Sham ones at the supercell's one k-point, which misses the band edges, and count from that functional's own valence-band top with no correction for the cell's charge, so they aren't transition levels. The nearest atoms needn't all be bonded.", "host_band_edges_on_r²SCAN's_structure_with_the_mean_potentials_aligned": {"r²SCAN": {"valence_band_top_eV": 0.0, "conduction_band_bottom_eV": 4.39}, "HSE06": {"valence_band_top_eV": -0.73, "conduction_band_bottom_eV": 4.77}}, "host_static_permittivity_in_r²SCAN_principal_values": [21.9, 27.6, 28.1], "r²SCAN": {"moments_and_shares": "within VASP's atomic spheres", "nearest_atoms_of_the_replaced_atom_Å": {"O": [2.04, 2.13, 2.14, 2.16, 2.16, 2.26, 2.26]}, "by_charge": {"+2": {"no_atom_moved_in_this_functional": true, "nearest_atoms_Å": {"O": [1.88, 1.94, 1.98, 2.01, 2.07, 2.19, 2.27]}, "guest_off_its_site_Å": 0.36, "largest_move_of_a_host_atom_Å": 0.98, "the_cell's_moment_μB": 0, "highest_filled_orbital": {"eV": -0.07, "percent_on_the_guest": 0}, "lowest_empty_orbital": {"eV": 3.16, "percent_on_the_guest": 52}}, "0": {"no_atom_moved_in_this_functional": true, "nearest_atoms_Å": {"O": [2.01, 2.06, 2.06, 2.06, 2.26, 2.39]}, "guest_off_its_site_Å": 0.08, "largest_move_of_a_host_atom_Å": 0.16, "the_cell's_moment_μB": 0, "highest_filled_orbital": {"eV": -0.08, "percent_on_the_guest": 0}, "lowest_empty_orbital": {"eV": 3.37, "percent_on_the_guest": 84}}, "-1": {"nearest_atoms_Å": {"O": [2.0, 2.1, 2.1, 2.13, 2.17, 2.21, 2.42]}, "guest_off_its_site_Å": 0.08, "largest_move_of_a_host_atom_Å": 0.08, "the_cell's_moment_μB": 1, "moment_on_the_guest_μB": 0.87, "highest_filled_orbital": {"eV": 3.23, "percent_on_the_guest": 87}, "lowest_empty_orbital": {"eV": 3.91, "percent_on_the_guest": 82}}, "-2": {"nearest_atoms_Å": {"O": [2.13, 2.14, 2.19, 2.19, 2.23, 2.26, 2.42]}, "guest_off_its_site_Å": 0.09, "largest_move_of_a_host_atom_Å": 0.11, "the_cell's_moment_μB": 2, "moment_on_the_guest_μB": 1.43, "highest_filled_orbital": {"eV": 4.0, "percent_on_the_guest": 81}, "lowest_empty_orbital": {"eV": 4.45, "percent_on_the_guest": 2}}}}, "HSE06": {"moments_and_shares": "Hirshfeld's and Voronoi's, in our DFT code", "nearest_atoms_of_the_replaced_atom_Å": {"O": [2.04, 2.13, 2.13, 2.15, 2.16, 2.26, 2.29]}, "by_charge": {"+2": {"is_settled": false, "nearest_atoms_Å": {"O": [1.94, 1.95, 1.99, 2.04, 2.25, 2.28]}, "guest_off_its_site_Å": 0.38, "largest_move_of_a_host_atom_Å": 1.03, "the_cell's_moment_μB": 0, "highest_filled_orbital": {"eV": -0.08, "percent_on_the_guest": 0}, "lowest_empty_orbital": {"eV": 4.76, "percent_on_the_guest": 72}}, "0": {"is_settled": false, "nearest_atoms_Å": {"O": [1.82, 1.95, 2.03, 2.04, 2.04, 2.26, 2.61]}, "guest_off_its_site_Å": 0.15, "largest_move_of_a_host_atom_Å": 0.21, "the_cell's_moment_μB": 0, "highest_filled_orbital": {"eV": -0.08, "percent_on_the_guest": 0}, "lowest_empty_orbital": {"eV": 4.85, "percent_on_the_guest": 69}}, "-1": {"is_settled": false, "nearest_atoms_Å": {"O": [2.02, 2.1, 2.11, 2.13, 2.17, 2.2, 2.47]}, "guest_off_its_site_Å": 0.09, "largest_move_of_a_host_atom_Å": 0.09, "the_cell's_moment_μB": 1, "moment_on_the_guest_μB": 0.88, "highest_filled_orbital": {"eV": 2.61, "percent_on_the_guest": 78}, "lowest_empty_orbital": {"eV": 5.44, "percent_on_the_guest": 48}}, "-2": {"is_settled": false, "nearest_atoms_Å": {"O": [2.16, 2.17, 2.2, 2.23, 2.25, 2.27, 2.46]}, "guest_off_its_site_Å": 0.07, "largest_move_of_a_host_atom_Å": 0.13, "the_cell's_moment_μB": 2, "moment_on_the_guest_μB": 1.59, "highest_filled_orbital": {"eV": 4.19, "percent_on_the_guest": 74}, "lowest_empty_orbital": {"eV": 5.58, "percent_on_the_guest": 0}}, "-4": {"is_settled": false, "nearest_atoms_Å": {"O": [2.15, 2.17, 2.17, 2.24, 2.25, 2.27, 2.46]}, "guest_off_its_site_Å": 0.09, "largest_move_of_a_host_atom_Å": 0.41, "the_cell's_moment_μB": 2, "moment_on_the_guest_μB": 1.6, "highest_filled_orbital": {"eV": 4.25, "percent_on_the_guest": 0}, "lowest_empty_orbital": {"eV": 5.51, "percent_on_the_guest": 0}}}}, "DD-RSH-CAM": {"moments_and_shares": "Hirshfeld's and Voronoi's, in our DFT code", "nearest_atoms_of_the_replaced_atom_Å": {"O": [2.04, 2.12, 2.12, 2.13, 2.17, 2.26, 2.32]}, "by_charge": {"+2": {"is_settled": false, "nearest_atoms_Å": {"O": [1.85, 1.93, 1.95, 1.98, 2.0, 2.31, 2.33]}, "guest_off_its_site_Å": 0.39, "largest_move_of_a_host_atom_Å": 1.07, "the_cell's_moment_μB": 0, "highest_filled_orbital": {"eV": -0.07, "percent_on_the_guest": 0}, "lowest_empty_orbital": {"eV": 5.91, "percent_on_the_guest": 52}}, "0": {"is_settled": false, "nearest_atoms_Å": {"O": [1.83, 1.92, 2.02, 2.02, 2.03, 2.25, 2.79]}, "guest_off_its_site_Å": 0.19, "largest_move_of_a_host_atom_Å": 0.29, "the_cell's_moment_μB": 0, "highest_filled_orbital": {"eV": -0.08, "percent_on_the_guest": 0}, "lowest_empty_orbital": {"eV": 6.03, "percent_on_the_guest": 62}}, "-1": {"is_settled": false, "nearest_atoms_Å": {"O": [2.02, 2.09, 2.12, 2.13, 2.16, 2.2, 2.53]}, "guest_off_its_site_Å": 0.1, "largest_move_of_a_host_atom_Å": 0.12, "the_cell's_moment_μB": 1, "moment_on_the_guest_μB": 0.89, "highest_filled_orbital": {"eV": 2.04, "percent_on_the_guest": 77}, "lowest_empty_orbital": {"eV": 6.5, "percent_on_the_guest": 11}}, "-2": {"is_settled": false, "nearest_atoms_Å": {"O": [2.16, 2.18, 2.2, 2.25, 2.25, 2.28, 2.49]}, "guest_off_its_site_Å": 0.06, "largest_move_of_a_host_atom_Å": 0.13, "the_cell's_moment_μB": 2, "moment_on_the_guest_μB": 1.66, "highest_filled_orbital": {"eV": 4.15, "percent_on_the_guest": 79}, "lowest_empty_orbital": {"eV": 6.54, "percent_on_the_guest": 0}}, "-4": {"is_settled": false, "nearest_atoms_Å": {"O": [2.16, 2.18, 2.19, 2.25, 2.26, 2.28, 2.5]}, "guest_off_its_site_Å": 0.08, "largest_move_of_a_host_atom_Å": 0.4, "the_cell's_moment_μB": 2, "moment_on_the_guest_μB": 1.67, "highest_filled_orbital": {"eV": 4.6, "percent_on_the_guest": 0}, "lowest_empty_orbital": {"eV": 6.47, "percent_on_the_guest": 0}}}}}, "structure": {"host": {"relaxed_in": "r²SCAN", "relaxed_by": "our DFT code", "cell": {"a": 5.286, "b": 5.072, "c": 5.097}, "sites": [["Zr", "4a", 0.0306, 0.2335, 0], ["O", "4a", 0.1342, 0.4323, 0.3583], ["O", "4a", 0.2294, 0.9637, 0.7512]], "starting_structure": "a calculated one from the Materials Project"}, "defect_in_r²SCAN": {"supercell_vectors_Å": [[10.572, 0.0, 0.0], [5.286, -10.144, 0.0], [5.286, 0.0, -10.195]], "the_16_nearest_atoms_from_the_guest_by_charge_Å": {"+2": [["O", -1.34, -0.73, 1.1], ["O", 0.02, 1.65, -1.02], ["O", 1.24, -1.09, 1.09], ["O", 1.03, -1.03, -1.39], ["O", 0.5, 1.22, 1.6], ["O", -1.58, -0.63, -1.38], ["O", 1.5, 1.43, -0.92], ["Zr", -0.34, -2.1, 2.43], ["O", -2.07, 1.96, 1.54], ["O", -0.88, -3.02, -0.88], ["Zr", 2.3, 0.32, 2.37], ["Zr", 2.65, -2.08, -0.19], ["Zr", -2.68, -2.06, -0.17], ["Zr", -0.33, -2.04, -2.71], ["Zr", 2.32, 0.27, -2.79], ["Zr", -0.33, 2.97, 2.36]], "0": [["O", -0.87, 1.49, -0.7], ["O", 0.49, 0.94, 1.71], ["O", 0.93, -1.35, -1.24], ["O", 1.7, 0.93, -0.7], ["O", -1.36, -1.0, 1.18], ["O", 1.23, -1.42, 1.26], ["O", -1.67, -1.09, -1.32], ["O", -2.15, 1.66, 1.84], ["Zr", 2.27, -0.06, 2.51], ["Zr", 2.25, -0.06, -2.55], ["Zr", -0.35, -2.39, 2.48], ["O", 0.51, 0.95, -3.31], ["Zr", -0.37, -2.41, -2.55], ["Zr", 2.58, -2.42, -0.01], ["Zr", -2.67, -2.41, -0.04], ["O", -0.92, -3.45, -0.76]], "-1": [["O", -0.94, 1.6, -0.73], ["O", 0.51, 1.0, 1.78], ["O", 1.71, 0.96, -0.76], ["O", -1.45, -1.0, 1.2], ["O", 1.01, -1.43, -1.3], ["O", 1.2, -1.39, 1.24], ["O", -1.69, -1.09, -1.36], ["O", -2.17, 1.68, 1.83], ["Zr", 2.24, -0.03, 2.49], ["Zr", 2.23, -0.04, -2.56], ["Zr", -0.38, -2.36, 2.46], ["Zr", 2.55, -2.39, -0.05], ["Zr", -0.38, -2.38, -2.56], ["O", 0.49, 0.98, -3.35], ["Zr", -2.68, -2.38, -0.05], ["O", -0.93, -3.44, -0.76]], "-2": [["O", -0.98, 1.72, -0.8], ["O", 0.51, 1.03, 1.81], ["O", -1.51, -0.98, 1.24], ["O", 1.71, 1.07, -0.85], ["O", 1.06, -1.44, -1.33], ["O", 1.18, -1.44, 1.29], ["O", -1.7, -1.06, -1.37], ["O", -2.18, 1.72, 1.8], ["Zr", 2.21, 0.01, 2.48], ["Zr", 2.21, 0.02, -2.58], ["Zr", -0.4, -2.33, 2.46], ["Zr", 2.55, -2.33, -0.06], ["Zr", -0.38, -2.33, -2.58], ["Zr", -2.69, -2.34, -0.06], ["O", 0.48, 1.04, -3.4], ["O", -0.94, -3.39, -0.77]]}}}, "notes": {"on all the methods": ["Charges from +2 to −4 were calculated, in a supercell of 96 atoms whose images lie 10.6 Å apart. There, at one mean-value k-point, away from Γ, VASP relaxed 91 defect structures with PBEsol, and then, with r²SCAN, the best at each charge that the defect held. A relaxation stops, often at its first step in the second functional, once it is predicted to gain under 4 meV more in the first or 8 meV in the second (16 after its first step), and that gain is counted. One that runs out of steps may have up to 50 meV left. The size correction (after Kumagai and Oba) uses a static permittivity of 22 to 28 by axis. Of the structures in PBEsol, 24 began from random distortions, at charges of +2, 0, −1 and −2, and eleven of these came to no usable end. Where PBEsol left other forms near the best there, the lowest few were relaxed in r²SCAN too. That stage found no clearly lower state that is counted.", "An electron that might trap itself beside it wasn't sought.", "This Ti has no valence electron left to give once the defect's charge is 0, so at +2 the further holes are on the host's atoms.", "Only the nearest neighbours are listed, so longer bonds may be left out.", "Every value leaves out spin–orbit coupling, which in r²SCAN hardly changes the host's gap.", "The host was relaxed with its symmetry kept. On a coarser k-mesh that both codes took, VASP's gap with the supercell's PAW files differs from our DFT code's in HSE06 by +0.004 eV (+0.1%), and in DD-RSH-CAM by +0.013 eV (+0.2%).", "DD-RSH-CAM's share of exact exchange comes from the electronic permittivity in r²SCAN, and wasn't made self-consistent. Fitted to the screening in the random-phase approximation on r²SCAN's bands, its inverse range is 1.49 Å⁻¹.", "The search can still miss a lower structure. In 91 settled defects of a random sample, twelve further random starting structures at each charge that they held lowered the least energy at some Fermi level by over 0.1 eV in 11, in r²SCAN's first supercell. The median of those falls was 0.4 eV (17% of the gap), and the largest 1.9 eV. Counting unstable charges too, 27 of 424 states fell by over 0.1 eV. This record's values include no such further random structures.", "To scale any error here, 0.1 eV is 1.8% of this crystal's gap in HSE06. The tests and other runs of ours that the methods' notes cite mostly used earlier builds of the programs."], "on r²SCAN": ["At a charge of −4, HSE06's search found another spin lower, by up to 0.78 eV. That may not have been run or counted in r²SCAN, so its energy there may be too high, and a level wrong or missing.", "Aligned by the mean electrostatic potential, HSE06's valence-band top lies 0.73 eV below r²SCAN's, and its conduction-band bottom 0.38 eV above r²SCAN's, whose gap is 4.39 eV with the supercell's settings. Unless it is said below, a deep level stays put while those edges move, so its depth changes by that edge's shift.", "With r²SCAN, VASP also relaxed the states that are stable or nearly so in a larger supercell, of 192 atoms whose images lie 14.4 Å apart, and corrected them likewise. That changed their energies by 0.00 eV at +2, 0.00 eV at +1 with the hole trapped, −0.01 eV at 0, +0.02 eV at −1 and −0.01 eV at −2. The results include those changes, while the structures and the relaxation that follows a capture are the first cell's. Any other charge takes the change of the nearest one that was repeated without a trapped carrier. Counting from the valence-band top, the first cell alone gave (+2/0) at 0.89 eV; (0/−1) at 3.99 eV; (−1/−2) at 4.87 eV.", "The level (+2/0) takes more than one electron at once (negative U), and there the charge +1 lies 0.25 eV higher with its hole self-trapped (and its self-interaction taken out).", "At a charge of −1, with one unpaired electron and 91% of the atoms' spin on one Ti, it has 7 O at 2.00 to 2.42 Å, where Zr had 7 O at 2.04 to 2.27 Å. At a charge of +2, it has 7 O at 1.88 to 2.27 Å, where Zr had 7 O at 2.04 to 2.27 Å, and lies 0.4 Å off the site, and one O atom has moved 1.0 Å off its site, and two O have formed a bond of 1.50 Å. At a charge of −2, with two unpaired electrons and 81% of the atoms' spin on one Ti, it has 7 O at 2.13 to 2.42 Å, where Zr had 7 O at 2.04 to 2.27 Å.", "At a charge of −1 the defect can capture a hole from the valence-band top, which frees 4.02 eV. The atoms then move, by 1.4 amu^½ Å in mass-weighted distance, and give 0.90 eV to phonons, so the emission peaks at 3.12 eV. Of that relaxation, 0.30 eV is the correction for the cell's size, mostly for the ions' polarisation beyond it. The motion and its forces are only those within the cell. By the forces that set off that motion, the phonons' mean energy is 72 meV, and so the Huang–Rhys factor is 12. That makes the band 0.60 eV wide at half its height in the cold, and 0.64 eV at 300 K. The two states' parabolas cross 2.7 eV up, which is the classical barrier to capture without light. Any error in HSE06's gap passes into these energies. Stiff modes rule the phonons' mean energy, so the Huang–Rhys factor is a lower bound. This isn't the light of a transition within Ti's own d or f shells, which wasn't calculated. The hole is taken from its band's edge, though by this method it first traps itself in this crystal, by 0.52 eV, which would lower the zero-phonon line by as much. In our tests of an earlier version of this method in GaN, emission peaks were 0.15 to 0.9 eV too low, or 4 to 26% of its gap.", "Where Ti has a partly filled d or f shell, its levels are less sure, since r²SCAN misplaces such a shell. At a charge of −4 a state with two unpaired electrons lay lowest in PBEsol, but had some of its charge in a band. So the one that was kept, with no unpaired electrons, may be an excited state, and that charge more stable than it seems.", "With the Fermi level at the valence-band top, the formation energy is 0.00 eV at a charge of +1 and 21.58 eV at −4. By these runs those charges are never stable, and in a larger cell the defect may not keep −4.", "O₂ is taken as no richer than at 1000 K and 1 bar, and all else is at 0 K. With the Fermi level less than 0.56 eV above the valence-band top, or less than 0.84 eV below the conduction-band bottom, its energy is below zero, so it would form until it had pushed the Fermi level back.", "By this method, but for the move of the valence-band top to HSE06's, the last hole at a charge of +2 is bound hardly more deeply, if at all, than one that traps itself in the perfect crystal, which gains 0.52 eV with its self-interaction avoided. So it may belong or pass to the host, and that charge may not be stable. HSE06 often makes so wide a gap too narrow, by a few tenths of an eV or, in the widest, by over 2 eV, so levels may lie further from one edge or both than is given, and one just inside the true gap may be missed. The edges' error also passes into the formation energies of charged states, and of those with a shallow or localised carrier.", "At a charge of +2, some of the holes are in a bond between the host's own O atoms. In r²SCAN the lowest such bond that we found in the perfect crystal, calculated likewise, has its own level (+2/0) 0.56 eV above the valence-band top. To move two of the defect's holes into one far away would cost 0.65 eV at +2.", "The chemical potentials rest on energies at 0 K in r²SCAN, by our DFT code, of the elements, the host and any competing phases, each relaxed within its symmetry and searched for lower magnetic states in small cells. Those phases were picked from lists of known and predicted crystals by earlier calculations and learned potentials' estimates, so one may have been missed. Unmeasured cells that seem to be only the host with a little of the guest weren't counted.", "The formation energy depends only on the difference between the two chemical potentials, and other pairs may give the same.", "The potentials depend on a compound of which our lists have no measured structure. If it isn't really so stable, the defect would usually cost less."], "on HSE06": ["Our DFT code then relaxed the perfect cell and seven of the defect's structures in HSE06, on the same lattice. The perfect cell's atoms moved by up to 0.02 Å, which gained 0.05 eV, and the defect's structures were given the same moves beforehand. The valence-band top and the gap of 5.53 eV are HSE06's by our DFT code for the crystal's own cell, whose atoms were relaxed likewise, but on a k-mesh and with its symmetry kept. That widened the gap by 0.03 eV.", "At each structure's end our DFT code searched for a lower electronic state, with the net spin free. The atoms were held in that search, so it can miss a state that is lower only once they have moved. At a charge of −4 the state that counts is that search's, with two unpaired electrons, and lies 0.78 eV below the state with no net spin from which the search began, which is part of its gain on relaxing.", "With r²SCAN, VASP also relaxed the states that are stable or nearly so in a larger supercell, of 192 atoms whose images lie 14.4 Å apart, and corrected them likewise. That changed their energies by 0.00 eV at +2, 0.00 eV at +1, −0.01 eV at 0, +0.02 eV at −1 and −0.01 eV at −2. HSE06 wasn't run in that cell, and its energies at those charges are given the same changes. Any other charge takes the change of the nearest one that was repeated without a trapped carrier. Where its own hole is spread and not trapped, that state takes the change of the one without it.", "As the Fermi level rises through the gap, the defect's charge seems to go from +2 to 0, then −1, then −2, then −4. (+2/0) isn't settled, and came out 1.05 eV above the valence-band top and 4.48 eV below the conduction-band bottom. It takes more than one electron at once (negative U), and there the charge +1 lies 0.52 eV higher. (0/−1) isn't settled, and came out 3.73 eV above the valence-band top and 1.80 eV below the conduction-band bottom. (−1/−2) isn't settled, and came out 4.96 eV above the valence-band top and 0.57 eV below the conduction-band bottom. (−2/−4) isn't settled: at a charge of −3, a further hole may well be held like the one before it, but this method can't show by how much. Whatever that state's energy, the charges −2 and −4 cross 5.41 eV above the valence-band top and 0.12 eV below the conduction-band bottom. The charge of −2 may not be stable at all, since the state at a charge of −3 may lie lower.", "Counting from the valence-band top, the study from r²SCAN's energies, in HSE06's gap of 5.50 eV on r²SCAN's structure, has (+2/0) at 0.88 eV; (0/−1) at 4.02 eV; (−1/−2) at 4.84 eV.", "At a charge of 0, it has 6 O at 1.82 to 2.26 Å, where Zr had 7 O at 2.04 to 2.29 Å (of which 1 O is now 2.61 Å away). At a charge of −1, with one unpaired electron and 89% of the atoms' spin on one Ti, it has 7 O at 2.02 to 2.47 Å, where Zr had 7 O at 2.04 to 2.29 Å. At a charge of −2, with two unpaired electrons and 80% of the atoms' spin on one Ti, it has 7 O at 2.16 to 2.46 Å, where Zr had 7 O at 2.04 to 2.29 Å. At a charge of −4, with two unpaired electrons and 80% of the atoms' spin on one Ti, it has 7 O at 2.15 to 2.46 Å, where Zr had 7 O at 2.04 to 2.29 Å.", "The defect's own relaxation in HSE06 gained 0.07 eV at +2, 0.03 eV at +1, 0.05 eV at 0, 0.01 eV at −1, 0.05 eV at −2 and 1.39 eV at −4.", "The following capture's numbers are only for information, and aren't settled, since its level isn't. At a charge of −1 the defect can capture a hole from the valence-band top, which frees 3.73 eV. The atoms then move, by 2.1 amu^½ Å in mass-weighted distance, and give 1.11 eV to phonons, so the emission peaks at 2.62 eV. Of that relaxation, 0.31 eV is the correction for the cell's size, mostly for the ions' polarisation beyond it. The motion and its forces are only those within the cell. By the forces that set off that motion, the phonons' mean energy is 69 meV, and so the Huang–Rhys factor is 16. That makes the band 0.65 eV wide at half its height in the cold, and 0.70 eV at 300 K. The two states' parabolas cross 1.5 eV up, which is the classical barrier to capture without light. Any error in HSE06's gap passes into these energies.", "Where Ti has a partly filled d or f shell, its levels are less sure, since its starting structures and spins come from semilocal functionals, and a hybrid too can misplace such a shell.", "HSE06 often makes so wide a gap too narrow, by a few tenths of an eV or, in the widest, by over 2 eV, so levels may lie further from one edge or both than is given, and one just inside the true gap may be missed.", "At a charge of +2, some of the holes are in a bond between the host's own O atoms. In HSE06 the lowest such bond that we found in the perfect crystal, calculated likewise, has its own level (+2/0) 0.73 eV above the valence-band top."], "on DD-RSH-CAM": ["Our DFT code then relaxed the perfect cell and seven of the defect's structures in DD-RSH-CAM, on the same lattice. The perfect cell's atoms moved by up to 0.06 Å, which gained 0.20 eV, and the defect's structures were given the same moves beforehand. The valence-band top and the gap of 6.48 eV are DD-RSH-CAM's by our DFT code for the crystal's own cell, whose atoms were relaxed likewise, but on a k-mesh and with its symmetry kept. That widened the gap by 0.08 eV. DD-RSH-CAM's share of exact exchange falls from 100% at short range to 20% at long range, which is the inverse of the crystal's electronic permittivity, and is half way between at 0.3 Å. Where a band edge is made of d levels whose shell isn't full, DD-RSH-CAM's gap can be far too wide: by 1 to 3 eV in the monoxides from MnO to NiO (Liu et al., 2020, J. Phys.: Condens. Matter 32, 015502). In our tests it is 0.7 eV too wide in TiO₂, whose shell is empty, and in LiCoO₂, whose cobalt has no moment, it is 6.5 eV where HSE06 gives 4.2.", "At each structure's end our DFT code searched for a lower electronic state, with the net spin free. The atoms were held in that search, so it can miss a state that is lower only once they have moved. At a charge of −4 the state that counts is that search's, with two unpaired electrons, and lies 1.11 eV below the state with no net spin from which the search began, which is part of its gain on relaxing.", "With r²SCAN, VASP also relaxed the states that are stable or nearly so in a larger supercell, of 192 atoms whose images lie 14.4 Å apart, and corrected them likewise. That changed their energies by 0.00 eV at +2, 0.00 eV at +1, −0.01 eV at 0, +0.02 eV at −1 and −0.01 eV at −2. DD-RSH-CAM wasn't run in that cell, and its energies at those charges are given the same changes. Any other charge takes the change of the nearest one that was repeated without a trapped carrier. Where its own hole is spread and not trapped, that state takes the change of the one without it.", "As the Fermi level rises through the gap, the defect's charge seems to go from +2 to 0, then −1, then −2, then −4. (+2/0) isn't settled, and came out 1.71 eV above the valence-band top and 4.77 eV below the conduction-band bottom. It takes more than one electron at once (negative U), and there the charge +1 lies 0.41 eV higher. (0/−1) isn't settled, and came out 4.14 eV above the valence-band top and 2.34 eV below the conduction-band bottom. (−1/−2) isn't settled, and came out 5.56 eV above the valence-band top and 0.92 eV below the conduction-band bottom. (−2/−4) isn't settled: at a charge of −3, a further hole may well be held like the one before it, but this method can't show by how much. Whatever that state's energy, the charges −2 and −4 cross 6.06 eV above the valence-band top and 0.42 eV below the conduction-band bottom. The charge of −2 may not be stable at all, since the state at a charge of −3 may lie lower.", "Counting from the valence-band top, the study from r²SCAN's energies, in HSE06's gap of 5.5 eV, has (+2/0) at 0.88 eV; (0/−1) at 4.02 eV; (−1/−2) at 4.84 eV. That puts (+2/0) 4.61 eV, (0/−1) 1.48 eV and (−1/−2) 0.66 eV below HSE06's conduction-band bottom.", "At a charge of 0, it has 6 O at 1.83 to 2.25 Å, where Zr had 7 O at 2.03 to 2.33 Å (of which 1 O is now 2.79 Å away). At a charge of −1, with one unpaired electron and 90% of the atoms' spin on one Ti, it has 6 O at 2.02 to 2.20 Å, where Zr had 7 O at 2.03 to 2.33 Å (of which 1 O is now 2.53 Å away). At a charge of +2, it has 7 O at 1.85 to 2.33 Å, where Zr had 7 O at 2.03 to 2.33 Å, and lies 0.4 Å off the site, and one O atom has moved 1.1 Å off its site, and two O have formed a bond of 1.43 Å. At a charge of −2, with two unpaired electrons and 83% of the atoms' spin on one Ti, it has 7 O at 2.16 to 2.49 Å, where Zr had 7 O at 2.03 to 2.33 Å. At a charge of −4, with two unpaired electrons and 84% of the atoms' spin on one Ti, it has 7 O at 2.16 to 2.50 Å, where Zr had 7 O at 2.03 to 2.33 Å.", "The defect's own relaxation in DD-RSH-CAM gained 0.13 eV at +2, 0.11 eV at +1, 0.10 eV at 0, 0.02 eV at −1, 0.12 eV at −2 and 1.90 eV at −4.", "The following capture's numbers are only for information, and aren't settled, since its level isn't. At a charge of −1 the defect can capture a hole from the valence-band top, which frees 4.14 eV. The atoms then move, by 2.5 amu^½ Å in mass-weighted distance, and give 1.29 eV to phonons, so the emission peaks at 2.84 eV. Of that relaxation, 0.31 eV is the correction for the cell's size, mostly for the ions' polarisation beyond it. The motion and its forces are only those within the cell. By the forces that set off that motion, the phonons' mean energy is 69 meV, and so the Huang–Rhys factor is 19. That makes the band 0.70 eV wide at half its height in the cold, and 0.75 eV at 300 K. The two states' parabolas cross 1.6 eV up, which is the classical barrier to capture without light. Any error in DD-RSH-CAM's gap passes into these energies.", "Where Ti has a partly filled d or f shell, its levels are less sure, since its starting structures and spins come from semilocal functionals, and a hybrid too can misplace such a shell.", "At a charge of +2, some of the holes are in a bond between the host's own O atoms. In DD-RSH-CAM the lowest such bond that we found in the perfect crystal, calculated likewise, has its own level (+2/0) 1.41 eV above the valence-band top."]}, "run_times": ["HSE06 single point, with a search for lower states, in our DFT code, 2 runs (96 atoms): 512 s each on 8 vCPUs (AMD EPYC, Intel Xeon).", "HSE06 relaxation, with a search for lower states, in our DFT code, 9 runs (96 atoms): 405 to 17,052 s each on 8 vCPUs (AMD EPYC, Intel Xeon).", "HSE06 band edges of the host in our DFT code (12 atoms): 16 s on 16 vCPUs (AMD EPYC).", "HSE06 relaxation of the host's own cell in our DFT code (12 atoms): 37 s on 8 vCPUs (AMD EPYC).", "HSE06 band edges of the host in our DFT code (12 atoms): 73 s on 8 vCPUs (Intel Xeon).", "DD-RSH-CAM single point, with a search for lower states, in our DFT code, 2 runs (96 atoms): 257 to 825 s each on 8 vCPUs (AMD EPYC).", "DD-RSH-CAM relaxation, with a search for lower states, in our DFT code, 9 runs (96 atoms): 855 to 8,596 s each on 8 vCPUs (AMD EPYC, Intel Xeon).", "DD-RSH-CAM band edges of the host in our DFT code (12 atoms): 26 s on 16 vCPUs (AMD EPYC).", "DD-RSH-CAM relaxation of the host's own cell in our DFT code (12 atoms): 79 s on 8 vCPUs (AMD EPYC).", "DD-RSH-CAM band edges of the host in our DFT code (12 atoms): 36 s on 8 vCPUs (AMD EPYC).", "HSE06 single point of a reference in our DFT code, 2 runs (2 atoms): 37 to 41 s each on 8 vCPUs (AMD EPYC).", "r²SCAN single point, with a search for lower states, in our DFT code, 5 runs (96 atoms): 66 to 227 s each on 8 vCPUs (AMD EPYC, Intel Xeon).", "r²SCAN single point of a reference in our DFT code, 2 runs (2 atoms): 6 to 8 s each on 8 vCPUs (AMD EPYC).", "G₀W₀ of the host in our DFT code (12 atoms): 18 s on 16 vCPUs (AMD EPYC).", "G₀W₀ of a doped supercell in our DFT code (96 atoms): 259 s on 16 vCPUs (Intel Xeon)."]}